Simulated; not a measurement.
{"formula": "Fe4Co3", "space_group": "R3m", "property": "magnetic ground state among collinear orders", "method": {"name": "r²SCAN", "program": "dft", "known_error": "On metals of V to Ni other than oxides and halides in our tests, it told rightly whether a magnet has a net moment or is an antiferromagnet in 82 of 96, made strong magnets' net moments 14% too large on average, and gave moments to 13 of 22 that have no magnetic order. Its competing phases and elements may have used any of our builds. Put on one zero, their energies agreed within 0.13 meV per atom in nine of ten, but about one magnetic run in fifty ended in another state."}, "notes": ["The moments are spins alone, and a site's is that within a sphere whose radius is about 0.4 of its atom's shortest bond.", "A label such as Fe1 counts that element's sites, in the structure's order.", "Moments that are too large can reverse the polarisation's sign, as they do in iron.", "r²SCAN puts the magnetic metals Cr, Fe and Co too low in energy beside many of their compounds, so one that has been made can seem unstable, most of all where that element is among its competing phases.", "In our tests r²SCAN made most magnetic metals' net moments too large, a few by over half. A weak moment can be several times too large, and even a large one may not be real."], "caution": "Some of these results are doubtful; see the notes after them.", "values": {"magnetic_order": "ferromagnetic", "kind_of_order_is_decided_in_this_method": true, "net_moment_μB_per_formula_unit": 16.53, "magnetisation_T": 2.42, "site_moments_μB": {"Fe1": 2.87, "Fe2": 2.92, "Fe3": 2.7, "Fe4": 2.95, "Co1": 2.0, "Co2": 2.05, "Co3": 1.96}, "spin_polarisation_at_fermi_level_percent": -39, "list_of_orders": [{"order": "parallel spins", "energy_meV_per_magnetic_atom": 0}, {"order": "spins opposed in all of the Co1–Fe3 pairs at 2.44 Å, none of the Co3–Fe2 pairs at 2.45 Å, all of the Co2–Co3 pairs at 2.45 Å and none of the Co2–Fe4 pairs at 2.46 Å", "energy_meV_per_magnetic_atom": 163}, {"order": "spins opposed in none of the Co1–Fe3 pairs at 2.44 Å, none of the Co3–Fe2 pairs at 2.45 Å, all of the Co2–Co3 pairs at 2.45 Å and none of the Co2–Fe4 pairs at 2.46 Å", "energy_meV_per_magnetic_atom": 184}]}, "structure": {"cell": {"a": 4.007, "c": 17.184}, "sites": [["Fe", "3a", 0, 0, 0], ["Fe", "3a", 0, 0, 0.1435], ["Fe", "3a", 0, 0, 0.2867], ["Fe", "3a", 0, 0, 0.5714], ["Co", "3a", 0, 0, 0.4287], ["Co", "3a", 0, 0, 0.7142], ["Co", "3a", 0, 0, 0.8567]], "relaxed_in": "r²SCAN", "starting_structure": "a calculated one from the Alexandria database"}, "ground_state": {"method": "r²SCAN", "program": "dft", "energy_above_hull_meV_per_atom": 66}, "notes_on_the_results": {"notes": ["By their coarse meshes of k-points, the list's energies can be several meV off.", "The polarisation is averaged over about 0.1 eV, and is negative since it favours the minority spin.", "Another structure of this formula, one from Alexandria in space group I4/mmm, lies 59 meV per atom below the crystal.", "This is the lowest state found from 47 collinear starts. The list's distances and energies, per Fe or Co atom, are from rougher runs with fewer k-points, on the structure relaxed from parallel spins. With the two compared states relaxed and with the full k-points, the best other state lies 150 meV per Fe or Co atom higher. The list leaves out further states, from +195 up."]}}